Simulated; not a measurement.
{"material": "amorphous Si₅₄B₄₆ oxynitride with 10% N", "nominal_atomic_percent": {"B": 17.13, "N": 6.28, "O": 56.49, "Si": 20.11}, "how_its_cells_were_made": "The learned potential PET-MAD-S 1.6 cooled 6 melts of about 99 atoms (starting temperature 4200 to 4400 K) at 120 K/ps, with its pressure corrected to DFT's, to 45% of their starting temperature, and then to 300 K in a few ps. VASP, in r²SCAN+rVV10 without spin, then relaxed each glass's atoms and volume at 0 K. Springs kept the hot anions from pairing. So fast a quench leaves more disorder than a real glass has, and the composition may really crystallise or unmix.", "cell": "Number 5 of 6. One cell's values scatter about the glass's.", "atoms_in_the_cell": {"B": 16, "N": 6, "O": 55, "Si": 20}, "structure": {"method": "A learned potential's quench, last relaxed in r²SCAN+rVV10 by our DFT code.", "cubic_cell_side_angstrom": 11.184, "positions_angstrom": {"B": [[9.05, 3.72, 8.44], [4.96, 9.07, 0.31], [2.18, 9.11, 4.1], [1.1, 2.18, 3.4], [0.79, 7.28, 9.35], [9.26, 4.65, 3.47], [4.93, 3.64, 11.11], [7.13, 9.16, 4.64], [5.75, 2.16, 7.95], [7.25, 9.12, 0.96], [5.23, 0.83, 6.05], [1.05, 1.06, 9.4], [1.64, 1.59, 7.73], [5.89, 7.23, 1.53], [7.72, 1.95, 9.43], [0.4, 10.5, 10.82]], "N": [[5.19, 5.39, 7.77], [7.5, 9.42, 6.02], [1.71, 2.29, 9.01], [10.53, 7.44, 9.46], [11.14, 1.39, 3.92], [3.67, 4.02, 5.88]], "O": [[10.02, 10.69, 5.47], [9.82, 4.79, 8.78], [5.21, 4.84, 10.51], [5.08, 8.26, 6.72], [5.1, 4.06, 3.64], [5.11, 10.67, 6.07], [0.79, 5.33, 2.02], [6.49, 4.1, 5.68], [9.47, 5.77, 2.73], [3.95, 2.8, 10.65], [10.9, 7.62, 1.55], [2.15, 7.59, 0.52], [3.89, 9.39, 10.69], [1.67, 3.92, 11.13], [6.17, 1.4, 6.91], [9.55, 3.41, 2.93], [4.46, 2.6, 7.94], [8.55, 3.64, 7.19], [5.69, 5.98, 2.0], [3.12, 4.54, 8.88], [4.01, 7.0, 9.83], [4.8, 7.98, 1.14], [8.53, 2.25, 4.99], [1.08, 2.79, 2.18], [8.54, 11.13, 7.72], [7.14, 7.81, 1.39], [10.44, 10.09, 3.01], [1.84, 8.58, 2.89], [10.73, 10.04, 9.9], [7.94, 9.56, 3.64], [5.48, 3.45, 1.15], [7.69, 0.69, 9.98], [0.99, 5.91, 9.52], [1.77, 8.23, 9.27], [0.88, 0.59, 10.64], [6.22, 10.08, 8.43], [8.85, 2.71, 9.36], [2.28, 2.37, 4.06], [8.8, 4.81, 4.75], [5.92, 8.58, 4.29], [8.34, 9.24, 9.58], [4.81, 6.32, 4.93], [4.43, 1.52, 5.22], [3.26, 8.57, 4.76], [0.88, 0.48, 8.13], [6.18, 9.71, 0.29], [6.54, 2.49, 8.99], [3.27, 4.61, 1.9], [10.11, 5.47, 0.15], [8.38, 9.86, 1.19], [8.7, 0.81, 2.82], [1.41, 10.16, 4.61], [2.11, 1.84, 6.52], [0.87, 9.85, 0.73], [9.91, 9.02, 7.47]], "Si": [[2.58, 3.35, 9.95], [4.7, 7.91, 5.17], [9.48, 1.96, 3.68], [9.03, 10.07, 6.58], [8.88, 10.38, 2.64], [11.14, 10.86, 4.29], [3.13, 2.45, 5.41], [5.08, 4.72, 5.1], [4.56, 5.63, 9.25], [8.05, 3.68, 5.66], [10.53, 5.77, 9.81], [7.66, 10.59, 9.0], [6.01, 9.59, 6.9], [9.87, 8.93, 9.1], [4.13, 4.15, 7.5], [4.88, 4.58, 2.16], [1.11, 8.43, 1.46], [1.76, 4.14, 1.55], [10.59, 6.03, 1.6], [2.96, 8.07, 10.39]]}}, "density": {"method": "The volume that VASP's r²SCAN+rVV10 gave after the learned potential's quench.", "known_error": "It was 4% from the measured density (root mean square) in 45 oxide glasses and dense films.", "g_per_cm3": 2.02}, "thermal_conductivity": {"method": "Calculated by the harmonic theory of Allen and Feldman, in r²SCAN+rVV10 without spin, by our plane-wave PAW DFT code. That relaxed the cell's atoms again at its volume, to 0.003 eV/Å, and found its force constants by perturbation theory, at 500 eV and Γ. They were interpolated to 4×4×4 wavevectors, with the long-ranged forces of the Born charges. A mode's diffusivity sums its couplings to the others by the heat flux, and we gave that sum's delta function a Gaussian's standard deviation of 1.9 meV, which is four spacings of the lower half of the modes. The modes have Bose–Einstein statistics, and the structure is frozen at every temperature. Anharmonicity, the long free paths of sound waves, any electrons' heat and a film's interfaces are left out.", "known_error": "It usually reads low, and it failed its check on films. For about 55 bulk oxide glasses at room temperature, it gave a median 0.8 of the measured value, and 0.65 to 1.1 for eight in ten. About a quarter of those were measured as diffusivities, which we multiplied by our own heat capacities. For 19 oxide and nitride films the median was 0.8 too, but that range was 0.5 to 1.6, and it predicted the changes between one laboratory's films no better than assuming none. In–Zn and In–Ga–Zn oxides read 0.45 to 0.75, and no oxide of Hf or Zr could be checked. Other temperatures are nearly unchecked, and the cold values can be much lower still, as Si₃N₄'s was at 100 K.", "at_300_k_w_per_m_k": 0.674, "along_x_y_and_z_at_300_k_w_per_m_k": [0.681, 0.677, 0.665], "by_temperature_w_per_m_k": {"100 K": 0.332, "150 K": 0.459, "200 K": 0.55, "250 K": 0.62, "300 K": 0.674, "400 K": 0.754, "500 K": 0.808, "600 K": 0.846}}, "dielectric_response": {"method": "Perturbation theory in r²SCAN+rVV10 by our DFT code, on a shifted 2×2×2 mesh, with the ions' part from the harmonic modes at Γ. One soft mode can dominate that part in a cell.", "known_error": "These weren't themselves checked against measurements. In 356 oxide cells both constants were a median 2% above those of a method in VASP, whose static constant erred by about 25% against measured oxides. That one was 1.6 to 1.8 times too high for five of nine films with much La or Zr, and only 0.4 to 0.6 of the four highest measured constants, those of Nb₂O₅, SrTa₂O₆, LaLuO₃ and a bismuth borate.", "electronic_dielectric_constant": 2.18, "static_dielectric_constant": 3.68, "mean_born_charges_e": {"B": 2.13, "N": -1.79, "O": -1.58, "Si": 3.17}}, "run_times": ["r²SCAN+rVV10 relaxation, perturbation theory with a field and Allen–Feldman sums in our DFT code (97 atoms): 389 s on 16 vCPUs (AMD EPYC)."]}